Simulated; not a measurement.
{"formula": "AgCuIn2S4", "space_group": "I-42m", "property": "surface energy and band edges", "of": {"face": "(1 0 3)", "terminations": ["half a plane of Ag, with S at 0.28 Å beneath it as cut", "half a plane of Ag, with S at 0.28 Å beneath it as cut"]}, "method": {"name": "r²SCAN on a slab, with HSE06 for the band edges that are marked so", "program": "dft", "known_error": "In our tests on ten faces, ionisation energies were on average 0.4 eV off in HSE06 and 0.8 in r²SCAN, and up to 1.1 and 1.7 too low (MgO), and seven faces' affinities 0.3 and 0.4 eV off on average, and up to 0.9 and 1.2; the surface energy is untested."}, "notes": ["The cut leaves half of one plane on each side, and a face that ends in a whole plane can have very different values.", "The cut breaks 3.4 Ag–S (2.55 Å), 3.4 Cu–S (2.30 Å) and 3.4 In–S (2.49 Å) bonds per nm², for the two new faces together.", "The slab's two sides end in the same planes, but their atoms may lie differently, so its energy and stress are their means, and any pair of numbers has one for each.", "The slab is bare and stoichiometric. A learned potential (PET-OMat) chose its cut and starting positions, from which r²SCAN relaxed it, with its middle held. A reconstruction may have been missed.", "The remaining notes are on the crystal's structure and ground state.", "r²SCAN puts Cu's and Ag's filled d levels too high, so such a compound's gap is typically 0.6 to 1.1 eV too narrow, and can close."], "caution": "Some of these results are doubtful; see the notes after them.", "structure": {"cell": {"a": 5.681, "c": 11.296}, "sites": [["Ag", "2a", 0, 0, 0], ["Cu", "2b", 0, 0, 0.5], ["In", "4d", 0, 0.5, 0.25], ["S", "8i", 0.2316, 0.2316, 0.3803]], "relaxed_in": "r²SCAN", "starting_structure": "a calculated one from the Alexandria database", "slab": {"atoms": 96, "thickness_A": 18.8, "surface_cell": {"a": 10.61, "b": 11.36, "gamma": 74.5}}}, "values": {"mean_surface_energy_J_per_m2": 0.47, "ionisation_energy_eV": [5.31, 5.31], "electron_affinity_eV": [5.0, 5.0], "ionisation_energy_hse06_eV": [5.9, 5.9], "electron_affinity_hse06_eV": [4.82, 4.82], "mean_tensile_surface_stress_averaged_over_directions_N_per_m": 0.3, "outer_atoms_move_out_from_slab_middle_A": [{"Ag": -0.83}, {"Ag": -0.82}]}, "ground_state": {"method": "r²SCAN", "program": "dft", "energy_above_hull_meV_per_atom": 6, "magnetic_order": "none"}, "notes_on_the_results": {"notes": ["Another cut of this face gives 0.49 J/m².", "Another cut of this face, which the learned potential puts about as low or lower, wasn't calculated to the end or failed a check."]}, "run_times": {"this_property": ["The learned potential PET-OMat, first guess at the structure, which DFT may not use (8 atoms): 10 s on 4 vCPUs (Intel Xeon).", "The learned potential PET-OMat, screening and relaxations of candidate slabs, 3 runs (at most 128 atoms): from 57 s (1 face) to 4.5 min (13 faces) on 16 vCPUs, summing to 6.6 min.", "r²SCAN relaxation in a fixed cell, 8 runs (cell with vacuum): from 35 s (48 atoms, 9 k-points, 5 steps) to 2.5 min (96 atoms, 6 k-points, 5 steps) on 16 vCPUs (AMD EPYC), summing to 11 min.", "r²SCAN single point, 15 runs: from 13 s (16 atoms, 99 k-points) to 2.2 min (48 atoms, 60 k-points, cell with vacuum) on 16 vCPUs (AMD EPYC), summing to 16 min.", "r²SCAN single point, 7 runs: from 23 s (8 atoms, 170 k-points) to 2.3 min (8 atoms, 1,260 k-points) on 4 vCPUs (AMD EPYC), summing to 5.6 min.", "r²SCAN single point with band energies, 4 runs (cell with vacuum): from 79 s (64 atoms, 16 k-points, bands at 16 k-points) to 4.2 min (96 atoms, 9 k-points, bands at 14 k-points) on 16 vCPUs (AMD EPYC), summing to 12 min.", "r²SCAN single point with band energies, 2 runs (8 atoms, bands at 1 k-point): 7 s (75 k-points) and 8 s (5×5×5 k-mesh) on 4 vCPUs (AMD EPYC).", "HSE06 single point, 5 runs: from 13 s (8 atoms, 75 k-points) to 5.0 min (64 atoms, 4 k-points, cell with vacuum) on 16 vCPUs (AMD EPYC), summing to 12 min.", "Together these used 16 vCPU-hours.", "These runs were for 5 cuts of its faces together."]}}